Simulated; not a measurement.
{"formula": "SmScO3", "space_group": "Pnma", "property": "elastic stiffness", "method": {"name": "r²SCAN, from the stresses under strains of about 1% with the atoms relaxed, at 0 K", "program": "our DFT code", "known_error": "In our tests of r²SCAN on semiconductors and insulators without moments, the bulk modulus was typically 6% from the measured one (167 crystals), and the shear modulus 4%, mostly too high (57)."}, "notes": ["The constants are the independent ones, in Voigt's notation, with x along a and y in the plane of a and b.", "The first three moduli are a polycrystal's, as Hill's means of Reuss's and Voigt's bounds, and they give the sound speeds and the Debye temperature. The hydrostatic bulk modulus is a single crystal's, in the limit of zero pressure. The minimum conductivity is Cahill's estimate of what vibrations alone would carry in the same solid fully disordered, at high temperature, and isn't the crystal's.", "An elastically stable crystal can still have unstable vibrations.", "With 4f held in the core, any softening from those electrons' order or their response to a strain is left out. In our tests on 19 such crystals of trivalent lanthanides, eight of them elements, the bulk modulus was typically 4% from the measured one.", "The remaining notes are on the crystal's structure and ground state.", "Sm is calculated as trivalent, with its 4f electrons held in the core, so their moment and levels are left out. Its PAW file is pslibrary's, regenerated with an added f projector that was set by agreement with VASP.", "Sm's empty 4f level may really lie below the conduction band, and narrow the gap.", "The gap in r²SCAN is usually too narrow, unless a real 4f level lies inside it."], "caution": "The crystal's structure or ground state is in some doubt; see the notes after the results.", "values": {"bulk_modulus_GPa": 177, "shear_modulus_GPa": 89.4, "young_modulus_GPa": 230, "poisson_ratio": 0.28, "elastically_stable": true, "elastic_constants_GPa": {"C11": 314, "C12": 122, "C13": 132, "C22": 257, "C23": 115, "C33": 298, "C44": 88.4, "C55": 86.4, "C66": 108}, "density_g_per_cm3": 6.37, "hydrostatic_bulk_modulus_GPa": 176, "bulk_modulus_bounds_GPa": [176, 178], "shear_modulus_bounds_GPa": [88.8, 90.0], "universal_anisotropy_index": 0.08, "bulk_over_shear_modulus": 1.98, "young_moduli_along_x_y_z_GPa": [232, 194, 223], "linear_compressibilities_along_x_y_z_per_TPa": [1.52, 2.38, 1.77], "longitudinal_sound_speed_km_per_s": 6.82, "transverse_sound_speed_km_per_s": 3.75, "mean_sound_speed_km_per_s": 4.18, "debye_temperature_K": 533, "minimum_lattice_thermal_conductivity_W_per_m_K": 1.5}, "structure": {"cell": {"a": 5.774, "b": 7.966, "c": 5.513}, "sites": [["Sm", "4c", 0.0603, 0.25, 0.4825], ["Sc", "4a", 0, 0, 0], ["O", "4c", 0.4542, 0.25, 0.6167], ["O", "8d", 0.1971, 0.5612, 0.6952]], "relaxed_in": "r²SCAN", "starting_structure": "a measured one from the Crystallography Open Database"}, "measured": ["The measured elastic constants include C₁₁ = 302.1 GPa, C₁₂ = 122 GPa, C₁₃ = 128.7 GPa, C₃₃ = 287 GPa, C₄₄ = 80.2 GPa and C₆₆ = 117.2 GPa, by resonant ultrasound spectroscopy, on a single crystal (Pestka et al., AIP Advances, 2011). In this crystal's measurements the axes have been renamed where needed, so that they should be the calculated cell's. The papers may name them otherwise.", "Crystals usually soften as they warm, so a modulus that is measured at room temperature tends to lie below the true one at 0 K."], "ground_state": {"method": "r²SCAN", "program": "our DFT code", "energy_above_hull_meV_per_atom": 0, "magnetic_order_without_4f_moments": "none"}, "notes_on_the_results": {"notes": ["The remaining notes are on the crystal's structure and ground state.", "Learned potentials relaxed some other structures of this formula and put them higher, and DFT didn't calculate them, so one may still be lower."]}, "run_times": {"this_property": ["Our DFT code, r²SCAN relaxation in a fixed cell for the elastic constants, 7 runs (20 atoms, 72 k-points): from 18 s (2 steps) to 76 s (4 steps) on 4 vCPUs, summing to 4.4 min."]}}